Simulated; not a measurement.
{"formula": "AcCoPaO5", "space_group": "C2/c", "property": "refractive index and optical absorption", "method": {"name": "r²SCAN+U by independent particles, moved to HSE06's gap, without excitons, local fields, phonons or spin–orbit coupling", "program": "dft", "known_error": "We have no test on magnets, and in our tests on 54 other crystals with direct gaps over 1.2 eV, it missed the refractive index measured below the gap by 3% on average."}, "notes": ["In a magnet one shift for all transitions is crude, and those within an ion's own shell, which colour many such crystals, are missing. If p, d or f levels of Pa form a band edge, spin–orbit coupling mixes them, which can brighten a weak or forbidden transition, though not one that parity forbids, and can shrink the spread between polarisations. r²SCAN+U misplaces the f levels of Pa, so the transitions from or to them are unreliable.", "Spin–orbit coupling, which is left out, narrows the band gap by an estimated 0.09 eV, and may move the onsets by as much.", "The onsets share the error of HSE06's gap. In our tests on 44 magnetic insulators of 3d metals, HSE06 missed the measured gap, mostly an edge of absorption, by 0.7 eV on average, and was usually too wide.", "The remaining notes are on the crystal's structure and ground state.", "Few compounds of Pa have been made, so a missing competing phase is likelier than usual.", "In our tests on oxides, the gap in r²SCAN with a U missed measured ones by 0.5 eV on average, and was about as often too wide as too narrow.", "r²SCAN+U can choose the wrong magnetic order, or give one to a crystal that really has none."], "values": {"refractive_index_at_long_wavelengths": 1.97, "electronic_permittivity": 3.88, "refractive_index_at_589_nm": 2.01, "refractive_index_at_589_nm_by_polarisation": {"at 18° from c": 1.95, "along b": 2.03, "at 39° from a": 2.04}, "birefringence_at_long_wavelengths": 0.088, "birefringence_at_589_nm": 0.094, "abbe_number": 35, "onset_of_direct_absorption_at_1_per_μm_eV": 4.3, "onset_above_band_gap_eV": 0.19, "onset_of_direct_absorption_at_10_per_μm_eV": 5.23, "direct_absorption_at_589_nm_per_μm": 0, "efficiency_of_an_ideal_solar_cell_0.5_μm_thick_by_direct_absorption_percent": 0.0}, "structure": {"cell": {"a": 7.035, "b": 9.926, "c": 7.844, "beta": 110.74}, "sites": [["Co", "4e", 0, 0.3189, 0.25], ["Ac", "4e", 0, 0.659, 0.25], ["Pa", "4a", 0, 0, 0], ["O", "4e", 0, 0.9083, 0.25], ["O", "8f", 0.1128, 0.1989, 0.1102], ["O", "8f", 0.181, 0.45, 0.4254]], "relaxed_in": "r²SCAN+U (U = 2.3 eV on Co)", "starting_structure": "a calculated one from the Alexandria database"}, "ground_state": {"method": "r²SCAN+U", "program": "dft", "energy_above_hull_meV_per_atom": 124, "magnetic_order": "antiferromagnetic"}, "notes_on_the_results": {"notes": ["Every transition is moved up by 1.27 eV, which makes the least direct gap 4.11 eV, as in HSE06. That is also its band gap.", "The transition across r²SCAN+U's least direct gap is forbidden or nearly so: its Kane energy 2|p|²/m is under 0.01 eV. The first transition at that point whose mean Kane energy is 1 eV or more lies 2.56 eV higher.", "Some polarisation reaches 1 per μm at 4.26 eV, and at 4.66 eV all of them do, a spread of 0.39 eV. The first polarisation lies at 47° from c and the last at 14° from a, 78° apart. In between, the strongest absorption falls back to 1.1 per μm, at 4.48 eV.", "Up to 11 eV, the mean ε₂, smoothed by 0.1 eV, has a peak of 4.9 at 9.3 eV."]}, "run_times": {"this_property": ["HSE06 single point with band energies (32 atoms, 8 k-points, bands at 2 k-points, spin-polarised): 7.9 min on 32 vCPUs (Intel Xeon).", "r²SCAN+U single point with independent-particle optics, 2 runs (32 atoms, 80 k-points, spin-polarised): 4.8 min (1 k-point for the optics, 169 empty bands) and 1.9 h (221 empty bands, k·p interpolation between the k-points) on 16 vCPUs (Intel Xeon).", "Together these used 36 vCPU-hours."]}}